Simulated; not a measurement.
{"step": "cyclo[C(CH2)CCCHCH]* → cyclo[C(CH)CCCHCH]* + H*", "face": "D0₂₃-ZrAl₃(110)", "about": "Part of a network of reactions for the thermal atomic layer deposition of ZrAl3 on itself. The slab was cut from the crystal at rev-vdW-DF2's lattice (a = 4.007, c = 17.296 Å), and is 8.6 Å thick, with its lowest 57% of atoms held and Al outermost. In rev-vdW-DF2 it had the lowest surface energy of 26 endings of 5 low-index faces that aren't polar, each in its smallest cell, at chemical potentials midway between those of the film's equilibria with its two neighbouring solids. In rev-vdW-DF2's tests of this slab with Cl, CO and an adatom, a finer k-mesh than the energies' moved an energy of adsorption by up to 0.03 eV (1.9%), a wider cell (where the site was the same) by 0.01 eV (0.7%), and more held layers by 0.05 eV (3.6%), where the percentages are of those energies' mean size. The film is taken to be this form of the crystal, though it may grow in another, or be amorphous.", "method": "Plane-wave PAW DFT in our DFT code. rev-vdW-DF2 made the structures and vibrations, from starts that learned potentials proposed, and r²SCAN+rVV10, optB88-vdW and RPBE are single points on those structures. optB88-vdW is close kin to rev-vdW-DF2, so their agreement shows little, and RPBE has no dispersion, so it binds large fragments too weakly. A star marks what is adsorbed. Each fragment is alone in its cell on a clean face, where a film that grows is crowded and rough. Energies are electronic, with no zero-point energy unless they say so. The slab is Al66Zr18, with its lowest 48 atoms held, in a cell of 1.47 nm² by 25 Å, with a dipole correction. Its k-mesh is 2×2 shifted for structures and 3×3 shifted for energies, which are extrapolated from a Gaussian smearing of 0.2 eV. Each energy had a search for lower electronic states. rev-vdW-DF2's also tested for a magnet, and the other methods have spin only where it found one. Wavenumbers are with the slab held still, so by the reduced mass the stretch of a bond to one of its atoms is too low, by up to about half where that atom is much the lighter. Reactants and products are each at their lowest found, and apart, from runs that aren't among those timed here. Atoms count as bonded within 1.22 times the sum of their covalent radii plus 0.1 Å, and hollows of different stacking aren't told apart.", "search": "The learned potential PET-MAD began 18 scans and 40 guesses with the bonds half made, and refined the lowest, which it also tried at 24 other places. Another learned potential climbed from 32 copies of the lowest tops. DFT tried 4 of the lowest paths, and a lower one may exist. Moves between sites and conformers are taken to be faster than the step. One calculator jumped between all these structures, which is the likely cause of any warning on its trajectory's energy.", "known_errors": ["Against 15 barriers of small molecules on Ru, Rh, Ir and NiAl, derived from measurements (three are those of functionals that match molecular beams, one of them RPBE), the mean absolute error was 0.41 eV (46% of the mean size) in rev-vdW-DF2, 0.50 (55%) in r²SCAN+rVV10, 0.35 (39%) in optB88-vdW and 0.16 (18%) in RPBE. On average rev-vdW-DF2 put the 7 from the gas 0.56 eV (77%) too low, the 5 splittings on the surface 0.29 eV (31%) too low and the 3 recombinations 0.28 eV (22%) too high. In rev-vdW-DF2, 29 differences between them of over 0.2 eV (0.87 on average) were 58% off, and 86% had the right sign. So rev-vdW-DF2 missed our pass mark (0.2 eV and 25%, with differences under 50% off and 85% right in sign). RPBE met it. Trends between faces are barely tested. No measured case had a halogen, a precursor or a large ligand, or was on Mo or a silicide.", "A random 162 steps were searched again on PET-MAD alone, about three times as hard and from another seed. In rev-vdW-DF2 its top was over 0.1 eV lower (about 14% of a typical barrier) in 24, and that much higher in 11. Only 10 of the lower ones were converged saddles that lead to the products, and those were at most 0.5 eV lower.", "As a test of the program alone, VASP made r²SCAN+rVV10 single points on the same structures for 1099 steps of smaller fragments without spin. Its barriers differed from our DFT code's by a mean 0.004 eV (0.6% of their mean size), and by at most 0.03."], "outcome": "The top is a saddle that was converged on DFT's forces, with a negative curvature along its mode. DFT relaxations from its two sides gave the structures before and after it. Those could stop at 0.05 eV/Å, so either may be a shelf and no true minimum.", "top_above_the_reactants_eV": {"rev-vdW-DF2": 1.34, "r²SCAN+rVV10": 1.4, "optB88-vdW": 1.44, "RPBE": 1.58, "range": "0.24 eV, 17% of their mean size (0.10 eV without RPBE)"}, "reaction_energy_eV": {"rev-vdW-DF2": 0.18, "r²SCAN+rVV10": 0.19, "optB88-vdW": 0.21, "RPBE": 0.34, "range": "0.16 eV, 70% of their mean size (0.03 eV without RPBE)", "signs": "agree"}, "rates": {"about": "By transition-state theory, at kT/h over the highest in free energy of the top and the two sides, with no tunnelling, diffusion or count of equivalent paths. Where two fragments meet, a constant is per site, and is to be multiplied by both coverages. The adsorbate's atoms vibrate harmonically on a rigid slab, with imaginary modes and those under 50 cm⁻¹ raised to that, which understates the entropy of what is loosely bound.", "°C": [200, 300, 400], "forward": {"rev-vdW-DF2_zero_point_change_to_the_top_eV": -0.18, "rev-vdW-DF2_prefactor_over_the_top_at_300_°C_per_s": "9.7e+12", "log10_rate_constant_per_s": {"rev-vdW-DF2": [0.5, 2.7, 4.3], "r²SCAN+rVV10": [-0.1, 2.2, 3.9], "optB88-vdW": [-0.5, 1.9, 3.6], "RPBE": [-2.0, 0.7, 2.5], "range": [2.5, 2.0, 1.8], "range_without_RPBE": [1.0, 0.8, 0.7]}}, "backward": {"rev-vdW-DF2_zero_point_change_to_the_top_eV": -0.03, "rev-vdW-DF2_prefactor_over_the_top_at_300_°C_per_s": "1.1e+13", "log10_rate_constant_per_s": {"rev-vdW-DF2": [1.0, 3.2, 4.7], "r²SCAN+rVV10": [0.5, 2.7, 4.3], "optB88-vdW": [0.3, 2.6, 4.2], "RPBE": [0.2, 2.5, 4.1], "range": [0.8, 0.7, 0.6], "range_without_RPBE": [0.7, 0.6, 0.5]}}}, "in_rev-vdW-DF2": {"apart": {"cyclo[C(CH2)CCCHCH]*": "C to 1 Al (×3); C to 1 Al and 1 Zr; C to 2 Al and 1 Zr", "cyclo[C(CH)CCCHCH]*": "C to 2 Al; C to 1 Al; C to 3 Al and 1 Zr; C to 2 Al and 1 Zr", "H*": "H to 2 Al"}, "along_the_path": {"before": {"eV_against_the_top_on_the_structures_mesh": -0.58, "parting_C1–H2_Å": 1.11, "bonded": "C to 1 Al (×2); C to 3 Al and 1 Zr; C to 2 Al"}, "top": {"eV_against_the_top_on_the_structures_mesh": 0.0, "parting_C1–H2_Å": 1.52, "bonded": "C to 2 Al and 1 Zr (×2); H to 1 Zr; C to 1 Al; C to 2 Al"}, "after": {"eV_against_the_top_on_the_structures_mesh": -0.86, "parting_C1–H2_Å": 2.62, "bonded": "C to 2 Al and 1 Zr (×2); H to 1 Al and 1 Zr; C to 1 Zr; C to 2 Al"}}, "at_the_top": {"bonds_to_the_slab_Å": {"C1–Al(s)": [2.13, 2.24], "C1–Zr(s)": [2.5], "H2–Zr(s)": [2.05], "C4–Al(s)": [2.25], "C5–Al(s)": [2.08, 2.12], "C5–Zr(s)": [2.44], "C6–Al(s)": [2.03, 2.09]}, "own_bonds_Å": {"C1–C4": 1.48, "C4–C5": 1.46, "C5–C6": 1.5, "C6–C7": 1.44, "C4–C9": 1.43, "C7–C9": 1.39}, "bader_charge_e": -3.82, "bader_charges_e": {"C1": -1.04, "C4": -0.27, "C5": -1.16, "C6": -1.04, "C7": -0.04, "C9": -0.05}, "work_function_eV": {"clean": 4.21, "with_it": 3.93}, "d_band_centre_of_the_bonded_atoms_when_clean_eV": 1.24, "largest_move_of_a_slab_atom_Å": 0.38, "wavenumbers_cm-1": "1028i 103 164 243 267 280 343 354 468 594 621 665 748 770 824 875 877 939 958 1052 1061 1107 1211 1244 1303 1369 1400 2924 3092 3111", "structure_Å": "C1 0.00 0.00 0.83; H2 -1.43 0.41 0.51; H3 -0.24 -0.61 1.72; C4 0.53 1.32 1.21; C5 0.32 2.39 0.24; C6 0.37 3.68 1.01; C7 0.60 3.30 2.38; H8 0.71 4.01 3.20; C9 0.69 1.92 2.51; H10 0.81 1.37 3.44; Zr(s) -0.77 0.92 -1.37; Al(s) 2.05 0.25 -0.06; Al(s) -0.11 -1.76 -0.36; Al(s) 1.50 2.84 -1.42; Al(s) -1.53 3.42 0.18; Al(s) 0.89 5.39 0.04"}}, "run_times": ["a search for a fragment's poses with the learned potential PET-MAD (94 atoms): 913 s on 16 vCPUs (Intel Xeon).", "a search for a step's saddles with the learned potential PET-MAD (94 atoms): 757 s on 16 vCPUs (AMD EPYC).", "rev-vdW-DF2 search for a saddle and its ends in our DFT code, with the learned potential PET-MAD choosing the steps, 2 runs (94 atoms): 498 to 1,626 s each on 16 vCPUs (AMD EPYC, Intel Xeon).", "rev-vdW-DF2 relaxation of a slab in our DFT code (84 atoms): 34 s on 16 vCPUs (Intel Xeon).", "rev-vdW-DF2 single point on a slab in our DFT code, with a search for lower electronic states, 3 runs (84 to 94 atoms): 63 to 616 s each on 16 vCPUs (AMD EPYC, Intel Xeon).", "r²SCAN+rVV10 single point on a slab in our DFT code, with a search for lower electronic states, 2 runs (84 to 94 atoms): 99 to 145 s each on 16 vCPUs (AMD EPYC).", "optB88-vdW single point on a slab in our DFT code, with a search for lower electronic states, 2 runs (84 to 94 atoms): 56 to 86 s each on 16 vCPUs (AMD EPYC, Intel Xeon).", "RPBE single point on a slab in our DFT code, with a search for lower electronic states, 2 runs (84 to 94 atoms): 26 to 31 s each on 16 vCPUs (AMD EPYC).", "searches for saddles and their ends with a learned potential, and not DFT (94 atoms): 19 s on one shared H100.", "rev-vdW-DF2 force constants of an adsorbate by finite differences in our DFT code, 2 runs (94 atoms): 609 to 662 s each on 16 vCPUs (Intel Xeon)."]}